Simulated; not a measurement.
{"formula": "Ba9Ge4O", "space_group": "I4/m", "property": "Seebeck coefficient against doping and temperature", "of": {"carriers": "holes"}, "method": {"name": "Boltzmann equation at a constant relaxation time, on HSE06's bands with spin–orbit coupling, as our own script fitted them to its levels and r²SCAN's", "program": "The DFT code and BoltzTraP2 26.3.1", "known_error": "In our tests on 16 doped crystals with gaps under 1 eV in r²SCAN, it missed 66 measured coefficients by 20 μV/K in the median, and nine in ten by under 70. Our checks add no k-points between the lines that a note describes, so a value can occasionally be off by several times what they show, above all where many bands cross near an edge, as in a supercell."}, "notes": ["The undoped values hang on the gap, and the coefficient above all on the assumption that electrons and holes have the same relaxation time. At 300 K they hold only for a perfect crystal, since a real one's defects can outnumber so few carriers.", "Each mass is that of one parabolic band with as many holes and the same conductivity or Seebeck coefficient. Those are of the holes alone, and count the undoped crystal's own among them.", "The values without an axis are for grains of all orientations side by side.", "While one sign of carrier conducts, the coefficient depends on how the relaxation time changes with energy, and not on its length. The second set of values has scattering in proportion to the density of states, which in doped crystals missed measurements by more, nearly always falling short, and sometimes had the wrong sign.", "The highest power factor is sought among the dopings of 10¹⁷ to 10²¹ per cm³ that give the coefficient the carriers' own sign, and leave the Fermi level within 0.5 eV of the gap.", "Doping only moves the Fermi level in the static crystal's bands, which is crude at 10²¹ per cm³. Phonon drag and polarons are left out, and whether the crystal can be so doped or so heated isn't calculated."], "caution": "Some of these results are doubtful; see the notes after them.", "values": {"net_doping_per_cm3": [1e+18, 1e+19, 1e+20, 1e+21], "seebeck_coefficient_microvolt_per_K": {"300 K": [603, 407, 224, 77], "600 K": [-141, 416, 310, 127], "900 K": [-180, -97, 292, 164]}, "seebeck_coefficient_with_scattering_by_density_of_states_microvolt_per_K": {"300 K": [494, 309, 130, 24], "600 K": [-325, -236, 205, 69], "900 K": [-202, -221, -133, 97]}, "seebeck_coefficient_by_axis_microvolt_per_K": {"a": {"300 K": [608, 412, 227, 78], "600 K": [-184, 397, 308, 124], "900 K": [-204, -132, 274, 156]}, "c": {"300 K": [597, 401, 221, 76], "600 K": [-41, 447, 312, 132], "900 K": [-128, -25, 317, 174]}}, "conductivity_over_relaxation_time_1e18_per_ohm_m_s": {"300 K": [0.026, 0.26, 2.5, 18], "600 K": [0.11, 0.19, 1.7, 13], "900 K": [0.87, 0.75, 1.4, 11]}, "conductivity_over_relaxation_time_by_axis_1e18_per_ohm_m_s": {"a": {"300 K": [0.023, 0.23, 2.2, 16], "600 K": [0.12, 0.18, 1.5, 12], "900 K": [0.89, 0.76, 1.2, 9.2]}, "c": {"300 K": [0.033, 0.32, 3.0, 21], "600 K": [0.1, 0.23, 2.1, 16], "900 K": [0.81, 0.74, 1.7, 13]}}, "undoped_seebeck_coefficient_microvolt_per_K": {"300 K": -454, "600 K": -255, "900 K": -188}, "undoped_seebeck_coefficient_with_scattering_by_density_of_states_microvolt_per_K": {"300 K": -640, "600 K": -300, "900 K": -200}, "undoped_seebeck_coefficient_by_axis_microvolt_per_K": {"a": {"300 K": -514, "600 K": -280, "900 K": -210}, "c": {"300 K": -256, "600 K": -192, "900 K": -138}}, "undoped_conductivity_over_relaxation_time_1e18_per_ohm_m_s": {"300 K": 0.00097, "600 K": 0.14, "900 K": 0.88}, "undoped_conductivity_over_relaxation_time_by_axis_1e18_per_ohm_m_s": {"a": {"300 K": 0.0011, "600 K": 0.15, "900 K": 0.91}, "c": {"300 K": 0.00068, "600 K": 0.12, "900 K": 0.83}}, "undoped_carriers_of_each_sign_per_cm3": {"300 K": 5800000000000000.0, "600 K": 1.3e+18, "900 K": 1.3e+19}, "fermi_level_below_the_valence_band_top_eV": {"300 K": [-0.11, -0.05, 0.02, 0.12], "600 K": [-0.26, -0.18, -0.06, 0.09], "900 K": [-0.31, -0.28, -0.15, 0.05]}, "conductivity_mass_in_electron_masses": {"300 K": [1.1, 1.1, 1.1, 1.6], "600 K": [1.6, 1.6, 1.7, 2.1], "900 K": [2.2, 2.2, 2.2, 2.7]}, "seebeck_mass_in_electron_masses": {"300 K": [2.3, 2.4, 2.5, 2.7], "600 K": [2.6, 2.6, 2.6, 2.4], "900 K": [2.5, 2.5, 2.5, 2.3]}, "highest_power_factor_over_relaxation_time_1e10_W_per_m_K2_s": {"300 K": 15, "600 K": 25, "900 K": 29}, "doping_at_that_power_factor_per_cm3": {"300 K": 3e+20, "600 K": 5e+20, "900 K": 8e+20}, "seebeck_coefficient_at_that_power_factor_microvolt_per_K": {"300 K": 143, "600 K": 180, "900 K": 185}, "gap_of_these_bands_eV": 0.39}, "structure": {"cell": {"a": 13.491, "c": 5.591}, "sites": [["Ba", "2a", 0, 0, 0], ["Ba", "8h", 0.1204, 0.3543, 0], ["Ba", "8h", 0.3289, 0.607, 0], ["Ge", "8h", 0.0993, 0.7559, 0], ["O", "2b", 0, 0, 0.5]], "relaxed_in": "r²SCAN", "starting_structure": "a calculated one, made by putting other elements into a structure from the Materials Project or the Crystallography Open Database and relaxing it with the learned potential PET-OMat"}, "ground_state": {"method": "r²SCAN", "program": "dft", "energy_above_hull_meV_per_atom": 31, "magnetic_order": "none"}, "notes_on_the_results": {"notes": ["The bands are r²SCAN's, corrected by a fit to HSE06's own levels at 36 k-points. Near the edges the fit misses a point that is left out of it by about 7 meV, on average.", "The bands have a gap of 0.39 eV, against a gap of 0.32 eV in r²SCAN with spin–orbit coupling. HSE06 was made self-consistent on a thin k-mesh, which can widen a narrow gap by about 0.05 eV.", "Within 0.3 eV of their top, the valence bands have maxima at a point near k = (1, 0, 0.08) (2 valleys), at a point near k = (0, 0, 0.42) (2 valleys, 0.03 eV lower), at Γ (one valley, 0.13 eV lower), at a point near k = (0.03, 0.69, 0) (4 valleys, 0.16 eV lower) and further off at other points. Here k is in the reciprocal axes of the conventional cell. Valleys with a barrier of under 15 meV between them count as one. Where two bands cross, the interpolation can make the crossing look like a valley.", "The sums count the calculated bands' states within 1.2 eV of the band edges, with BoltzTraP2's limit on the Fermi function's argument (fd._FD_XMAX) set to 60. For the second set, our script finds the mean squared velocity at each energy in bins of 0.005 meV, on up to eight randomly shifted k-meshes.", "BoltzTraP2 interpolated the bands from 463 k-points that symmetry leaves distinct, and misses further points near the edges by about 2 meV. The crystal's lattice planes lie up to 9.5 Å apart, so each k-point near a band edge was put on a line of 12 across the zone, at right angles to those planes. As a check, the sums were repeated with lines of half as many, with other random shifts. That changes the given tables of Seebeck coefficients and conductivities by 3% or less, with a coefficient's size taken as at least 86 μV/K and at most 500.", "The undoped crystal's own electrons and holes change the coefficient by 10 μV/K or more up to 10¹⁹ per cm³ at 600 K and up to 10²⁰ at 900 K, and the second set's often at heavier doping and lower temperature too. Those values, of which some even have their sign reversed, hang on the gap, and on giving electrons and holes the same relaxation time.", "The remaining notes are on the crystal's structure and ground state.", "In r²SCAN, a gap as narrow as this crystal's is often half the real one, or less."]}, "run_times": {"this_property": ["r²SCAN+SOC single point with band energies, 12 runs (14 atoms, 48 k-points): from 13 s (bands at 3 k-points) to 2.3 min (bands at 84 k-points) on 16 vCPUs, summing to 11 min.", "Gaussian-process model of a hybrid's correction to the bands, 3 runs: 1 to 2 s each on 4 vCPUs, summing to 4 s.", "HSE06+SOC single point with band energies, 5 runs (14 atoms, 3×3×3 k-mesh, bands at 6 k-points, light settings): 2.4 to 2.9 min each on 32 vCPUs (AMD EPYC), summing to 13 min.", "BoltzTraP2, band interpolation and Boltzmann transport, 2 runs (14 atoms, 16 bands): 20 s (463 irreducible k-points) and 20 s (292 irreducible k-points) on 4 vCPUs (AMD EPYC).", "BoltzTraP2, band interpolation and search for valleys (14 atoms, 16 bands, 132 irreducible k-points): 5 s on 4 vCPUs (AMD EPYC).", "Together these used 10 vCPU-hours."]}}